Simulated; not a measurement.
{"formula": "Rb2Tl2SnCl6", "space_group": "C2/m", "property": "electric field gradients and quadrupole couplings", "method": {"name": "r²SCAN+rVV10", "program": "our DFT code", "known_error": "In our tests on 74 crystals, 83 quadrupole couplings of various elements lay typically 10% from the measured ones, and within 25% four times in five, though small ones can be far off."}, "notes": ["The gradients are for atoms at rest. Vzz is the tensor's principal value of largest size. A coupling is the size of eQVzz/h, for the isotope's tabulated quadrupole moment Q (Stone, IAEA, INDC(NDS)-0833, 2021). A site's number counts its element's sites in the structure's order.", "Spin–orbit coupling is left out, which can move the gradients at and beside Tl and Sn. In our tests it moved some heavy elements' by next to nothing, and Bi's in Bi₂Se₃ by over half.", "We haven't compared a gradient at Tl with measurement, so the known error doesn't cover it.", "The remaining notes are on the crystal's structure and ground state.", "Without spin–orbit coupling, the gap in r²SCAN+rVV10 of a halide of Tl or Pb is typically about 10% too narrow.", "With spin–orbit coupling a gap in r²SCAN+rVV10 is usually too narrow, so it needn't be nearer the real one than the gap without."], "caution": "Some of these results are doubtful; see the notes after them.", "structure": {"cell": {"a": 8.185, "b": 13.16, "c": 7.405, "beta": 109.97}, "sites": [["Rb", "4g", 0, 0.3446, 0], ["Tl", "4h", 0, 0.182, 0.5], ["Sn", "2a", 0, 0, 0], ["Cl", "4i", 0.2003, 0, 0.7507], ["Cl", "8j", 0.2225, 0.1538, 0.2269]], "relaxed_in": "r²SCAN+rVV10", "starting_structure": "a calculated one from the Alexandria database"}, "values": {"sites": {"Rb": {"Vzz_1e21_V_per_m2": -2.51, "asymmetry": 0.81, "isotope": "87Rb", "quadrupole_coupling_size_MHz": 8.1, "highest_NQR_line_MHz": 4.47}, "Tl": {"Vzz_1e21_V_per_m2": 2.22, "asymmetry": 0.12}, "Sn": {"Vzz_1e21_V_per_m2": 0.67, "asymmetry": 0.94}, "Cl1": {"Vzz_1e21_V_per_m2": 2.57, "asymmetry": 0.49, "Vzz_axis": "towards a neighbouring Sn", "isotope": "35Cl", "quadrupole_coupling_size_MHz": 5.07, "highest_NQR_line_MHz": 2.64}, "Cl2": {"Vzz_1e21_V_per_m2": 5.69, "asymmetry": 0.6, "Vzz_axis": "towards a neighbouring Sn", "isotope": "35Cl", "quadrupole_coupling_size_MHz": 11.2, "highest_NQR_line_MHz": 5.95}}}, "ground_state": {"method": "r²SCAN+rVV10", "program": "our DFT code", "energy_above_hull_meV_per_atom": 68, "magnetic_order": "none"}, "repeats": [{"of": "a calculation of field gradients", "report": ["Electric field gradients at Cl, by VASP in r²SCAN+rVV10, for the crystal at rest. Vzz is the tensor's principal value of largest size, in 10²¹ V/m², and η its asymmetry. C_Q is the size of eQVzz/h, for ³⁵Cl, which has spin 3/2 and Q = −81.7 mb. Every atom is held where it was in our DFT code's calculation of the field gradients.", "Cl1: Vzz = +2.50 towards a neighbouring Sn and η = 0.50, so ³⁵Cl has C_Q = 4.94 MHz and its NQR line at 2.57 MHz.", "Cl2: Vzz = +5.52 towards a neighbouring Sn and η = 0.59, so ³⁵Cl has C_Q = 10.9 MHz and its NQR line at 5.76 MHz.", "Of these sites Cl2 counts, since its gradient is the largest.", "Vzz at other sites: Rb −2.61 (with η = 0.82, so of unsure sign), Tl +1.61, Sn −0.63 (with η = 0.84, so of unsure sign).", "Spin–orbit coupling is left out, which can move the gradients at and beside Tl and Sn.", "In our tests in r²SCAN, gradients of over 10²¹ V/m² differed between the two codes by 2.5% in the median, and by 14% or more at one site in ten.", "The number of sites follows from the structure, which the repeat holds, so it isn't checked."]}], "notes_on_the_results": {"notes": ["By Löwdin's projections, Cl1's p orbital along the axis of Vzz holds 1.81 electrons, and the two across it 1.87 each on average; Cl2's p orbital along the axis of Vzz holds 1.76 electrons, and the two across it 1.90 each on average. These counts move charge from anions to cations, so they compare only between sites with like neighbours, and to about 0.03 electron. In our tests an imbalance of under 0.2 electron followed the gradient poorly.", "Where the asymmetry is near 1, Vzz's sign and axis say little."]}, "run_times": {"this_property": ["Our DFT code, r²SCAN+rVV10 single point with electric field gradients (11 atoms, 5×5×5 k-mesh): 11 s on 16 vCPUs (Intel Xeon).", "Our DFT code, r²SCAN+rVV10 single point (11 atoms, 5×5×5 k-mesh): 14 s on 16 vCPUs (Intel Xeon).", "Together these used 6.7 vCPU-minutes."]}}